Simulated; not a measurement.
{"formula": "NaNpWO4(SO4)", "space_group": "C2", "property": "band gap", "method": {"name": "HSE06, without phonons or spin–orbit coupling", "program": "dft", "known_error": "We have no test on such magnets, and in our tests on four magnetic dioxides of actinides HSE06 missed the measured gap by 0.3 eV on average."}, "notes": ["Whether the gap is direct is judged in the zone of the magnetic cell, which is twice as large as the crystal's primitive cell and folds its bands.", "Spin–orbit coupling, which is left out, splits a partly filled f shell, and may change this gap markedly.", "The remaining notes are on the crystal's structure and ground state.", "A partly filled 5f shell has several states in r²SCAN, and a calculation can end in one that is up to 0.1 eV per atom above the lowest, with another gap and another ranking of the magnetic orders. An order of the 5f electrons can distort a crystal far more here than it really does: in our tests it strained a cubic one by 3.5%.", "The ground state's moments on neptunium are the spins alone, without the orbital moments that spin–orbit coupling brings. The real moments on neptunium, and their order, may be quite different, or they may vanish.", "r²SCAN puts the filled 5f levels of neptunium too high and the empty ones too low, so the real gap may be much wider than r²SCAN's, as it was by 1.5 to 2 eV in our tests of three dioxides.", "r²SCAN can choose the wrong magnetic order, or give one to a crystal that really has none."], "caution": "The crystal's structure or ground state is in some doubt; see the notes after the results.", "structure": {"cell": {"a": 7.252, "b": 11.769, "c": 5.078, "beta": 134.12}, "sites": [["Na", "2a", 0, 0, 0], ["Np", "2b", 0, 0.2555, 0.5], ["W", "2a", 0, 0.5097, 0], ["S", "2b", 0, 0.7627, 0.5], ["O", "4c", 0.1257, 0.4252, 0.8649], ["O", "4c", 0.1303, 0.8332, 0.4268], ["O", "4c", 0.1978, 0.6918, 0.83], ["O", "4c", 0.2412, 0.0922, 0.6118]], "relaxed_in": "r²SCAN", "starting_structure": "a calculated one from the Open Quantum Materials Database"}, "values": {"band_gap_eV": 3.12, "gap_type": "direct", "least_direct_gap_eV": 3.12, "band_gap_with_spin_orbit_eV": null}, "ground_state": {"method": "r²SCAN", "program": "dft", "energy_above_hull_meV_per_atom": 30, "band_gap_eV": 1.65, "band_gap_with_spin_orbit_eV": 1.41, "magnetic_order": "antiferromagnetic", "kind_of_order_is_decided_in_this_method": false}, "notes_on_the_results": {"notes": ["HSE06 with spin–orbit coupling isn't set up here for magnets. The change that the coupling makes in r²SCAN would leave a gap of 2.87 eV, but what it does to this partly filled shell there needn't hold in HSE06.", "The remaining notes are on the crystal's structure and ground state.", "The crystal's relaxation began in space group I-4 with 12 atoms in the primitive cell, and didn't keep that symmetry.", "The magnetic order is undecided, since the lowest states are too close to rank with confidence.", "The gap depends on the order: in r²SCAN and on the same k-points, another state, with a net moment of 4.0 μB per formula unit, has a gap that is 0.17 eV narrower."]}, "run_times": {"this_property": ["HSE06 single point with band energies, 2 runs (24 atoms, 3×3×3 k-mesh, bands at 6 k-points, spin-polarised): 5.7 to 14 min each on 16 vCPUs.", "PBEsol+U single point, 2 runs (24 atoms, 8 k-points, spin-polarised): 18 s to 2.4 min each on 4 vCPUs (Intel Xeon).", "PBEsol+U search for the lowest filling of the orbitals (24 atoms, 8 k-points, spin-polarised, light settings): 87 s on 4 vCPUs (Intel Xeon).", "Together these used 5.5 vCPU-hours."]}}